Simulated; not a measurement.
{"title": "Next cycle's ligand exchange, on α-cristobalite SiO₂(101) with 4.9 single silanols per nm²: first LaCp₃ binds at O–H and loses Cp as CpH; then H₂O replaces the grafted group's Cp with OH, releasing CpH (twice); and in this step GaMe₃ binds at the grafted group's O–H and loses Me as CH₄", "sort": "next cycle's ligand exchange", "process": "Steps of this sort occur in a precursor's half-cycle of atomic layer deposition. These molecules and this surface are one of many combinations that were calculated for comparison, and need not be a working process.", "equation": "La–O–H* + GaMe₃ → La–O–GaMe₂* + CH₄", "notation": "A star marks what is bound to the surface. The atoms before a grafted atom count the surface's hydrogens that its ligands have taken, and it may be bonded to more. Cp is cyclopentadienyl and Me is methyl.", "surface": "α-cristobalite SiO₂(101) with 4.9 single silanols per nm², carrying the product of O–H* + LaCp₃ → O–La(C₅H₅)₂* + CpH, and then of O–La(C₅H₅)₂* + H₂O → O–La(C₅H₅)(OH)* + CpH, and then of O–La(C₅H₅)(OH)* + H₂O → O–La(OH)₂* + CpH. Its La atom is bonded to two O and two OH of the face's own", "molecules": ["LaCp₃, tris(cyclopentadienyl)lanthanum", "H₂O, water", "GaMe₃, trimethylgallium (TMGa)", "CH₄, methane"], "series": [{"series": "on α-cristobalite SiO₂(101) with 4.9 single silanols per nm²: first LaCp₃ binds at O–H and loses Cp as CpH; then H₂O replaces the grafted group's Cp with OH, releasing CpH (twice); and in this step MMe₃ binds at the grafted group's O–H and loses Me as CH₄", "what_changes": "the central atom M", "here": "Ga"}, {"series": "on α-cristobalite SiO₂(101) with 4.9 single silanols per nm², at a grafted M–OH: GaMe₃ binds at O–H and loses Me as CH₄", "what_changes": "the hydroxide or amide that is grafted beneath", "here": "La(OH)₂"}], "method": {"slab": "The slab was cut from the bulk crystal, with two sheets of tetrahedra. Its lowest layers are held at the bulk's places, and their cut bonds are capped with H. Its top was annealed with the learned potential PET-MAD-S 1.6, and r²SCAN+rVV10 then chose among several forms. The cell has r²SCAN+rVV10's own lattice constants. For this record DFT relaxed all but the 40 held atoms of the slab's 116 (LaSi₃₂H₁₇O₆₆), in a periodic cell of 12.86 by 12.86 Å at 99° (1.63 nm²) that is 27.5 Å high. Any DFT that went into making the slab beforehand, as for its lattice constants, was done in our DFT code, another plane-wave PAW code.", "dft": "Plane-wave PAW DFT in VASP 6.6.1, with a cutoff of 500 eV, the Γ point alone, Gaussian smearing of 0.01 eV and a dipole correction. Each gas is one molecule in a box, at the same cutoff. The PAW datasets are VASP's C_GW_new, Ga_d, H_GW, La_GW, O_GW_new and Si, whose projectors are applied in real space on slabs. Structures were converged on r²SCAN+rVV10's own forces, to 0.03 eV/Å unless a doubt says otherwise, by our optimiser, in which a learned potential only chooses the next point. Each energy is then a single point from a fresh start, with its total moment held at a whole number. Where a closed shell on a slab had orbitals that polarise easily, or a narrow gap, a start with opposed moments was tried too, and a triplet if that won, if the gap was narrow or, in r²SCAN+rVV10, if one atom had filled and empty levels close together. A molecule with a small gap was tried at other total moments. Other methods began from r²SCAN+rVV10's moments, and on a slab kept an open shell's total. The lowest state is given, and that search can miss a lower one. The values in HSE06-D3(BJ), rev-vdW-DF2 and RPBE are such single points on r²SCAN+rVV10's structures, and not those methods' own minima or saddles. RPBE has no dispersion term, so can put a state that dispersion binds, as it does a large adsorbed molecule, far too high. Short launches in RPBE start each run, seed its spins, and print the charges of r²SCAN+rVV10's orbitals, which they then hold still. Their energies and forces, of which VASP can warn, aren't used.", "search": "Paths were searched with the potential PET-MAD (PET-MAD-S 1.6, learned from r²SCAN without spin), with D3(BJ) added. From 4 choices of reacting atoms it relaxed 224 poses with the bonds half made, tried to climb from 32 of them to saddles, and drove the bonds from 20 other starts, and found 50 paths, repeats included. A second learned potential made 181 further searches for saddles and relaxed 200 poses of the adsorbed gas. The path that is given began as the second potential's proposal. 7 of the lowest paths were then tried in DFT. The record gives one that runs downhill from the gas if there is one, and otherwise the lowest, preferring those without side reactions. Each saddle has a negative curvature in DFT, and was followed down on both sides. A lower path, or another reaction altogether, may exist. Any barrier between the gas and the path's start wasn't searched for in DFT.", "zero_point_terms": "They are harmonic, from the vibrations of 18 atoms at and around the reacting bonds, with all the others held. Each is for r²SCAN+rVV10's own states, and needn't suit a method whose value is between others. DFT's are from central differences of 0.03 Å, which soften the turning of an X–H, so that a free H₂'s or HF's reads up to about 200i cm⁻¹. "}, "known_errors": ["This sort of step missed our check against measurements. Against 4 measured apparent activation energies, of silanes with silica's OH and of water with Al–CH₃, with zero-point terms added, r²SCAN+rVV10 was off by 0.27 eV on average (31% of their mean size), and too low in 2. On the same structures the error was 0.26 eV (30%) in HSE06-D3(BJ), 0.28 eV (33%) in rev-vdW-DF2, 0.48 eV (56%) in RPBE. Of 5 differences over 0.3 eV between those cases, r²SCAN+rVV10 had the right sign in 3, and was off by 0.45 eV (55%) on average. One reference was measured in supercritical CO₂, and one is our slope through two measured rates. No barrier of a metal precursor, or on a nitride, was checked. As a rough test of energies, one molecule's ligand exchanges in r²SCAN+rVV10 released this share of a whole cycle's measured heat, which includes the film's condensation: 72% for Al₂O₃. These checks, and any counts of repeated searches, are from calculations in our DFT code, another code. On our DFT code's structures for 81 cases, VASP's barriers and energies differed from that code's by a mean 0.016 eV in r²SCAN+rVV10 (1.4% of their mean size), by 0.009 eV or less in HSE06-D3(BJ) and RPBE (under 1%), and by 0.031 eV in rev-vdW-DF2 (3%). In the 38 quickest of 64 cases that were repeated whole, r²SCAN+rVV10's values differed by a median 0.013 eV (1%). But three of those searches ended with another path or site, and had values up to fourfold, or 1.5 eV, apart.", "In 97 random steps of this kind, searched with one potential, a second search with twice the tries found a path more than 0.1 eV lower, or one with no barrier, in 16, where barriers averaged 0.9 eV. Three slower ones hadn't ended, and neither search can find a mechanism that wasn't among its routes.", "In our DFT code, a finer k-mesh moved barriers and reaction energies by under 0.01 eV on average (under 1%), and by 0.17 eV at most.", "Energies are electronic ones, extrapolated to no smearing, with no zero-point, thermal or entropy terms and no spin–orbit coupling. They hold for this slab and coverage, and the slab's size wasn't varied for this case."], "doubts": ["Some of these results are doubtful; see the notes after them."], "reacting_bonds": {"site_and_mechanism": "at an OH bonded to one La, with that group's own hydrogen", "bonds_to_form": ["H116–C118", "Ga117–O115"], "bonds_to_break": ["O115–H116", "Ga117–C118"]}, "outcome": "One saddle was found on the path.", "values": [{"quantity": "barrier", "definition": "The energy of the saddle less that of the adsorbed complex. The path itself starts 0.17 eV above the latter, and no barrier between those two was calculated.", "eV": {"r²SCAN+rVV10": 1.39, "HSE06-D3(BJ)": 1.37, "rev-vdW-DF2": 1.28, "RPBE": 1.07}, "agreement": "The slab's 3 methods with dispersion span 0.11 eV, or 8% of r²SCAN+rVV10's value.", "zero_point_term_to_add_eV": {"r²SCAN+rVV10": -0.1}}, {"quantity": "saddle's energy from the gas", "definition": "The energy of the saddle less that of the reactants apart. It's negative where the saddle lies below the gas's level.", "eV": {"r²SCAN+rVV10": -0.02, "HSE06-D3(BJ)": 0.05, "rev-vdW-DF2": 0.12, "RPBE": 0.8}, "agreement": "The slab's 3 methods with dispersion lie on both sides of zero, and span 0.14 eV.", "zero_point_term_to_add_eV": {"r²SCAN+rVV10": -0.03}}, {"quantity": "reverse barrier", "definition": "The energy of the saddle less that of the path's end.", "eV": {"r²SCAN+rVV10": 1.28, "HSE06-D3(BJ)": 1.3, "rev-vdW-DF2": 1.3, "RPBE": 1.36}, "agreement": "The slab's 3 methods with dispersion span 0.02 eV, or 2% of r²SCAN+rVV10's value.", "zero_point_term_to_add_eV": {"r²SCAN+rVV10": -0.11}}, {"quantity": "adsorption energy", "definition": "The energy of the adsorbed complex less that of the reactants apart. It's negative where the gas binds, before it reacts. Only places near the reacting sites were searched.", "eV": {"r²SCAN+rVV10": -1.41, "HSE06-D3(BJ)": -1.31, "rev-vdW-DF2": -1.16, "RPBE": -0.27}, "agreement": "The slab's 3 methods with dispersion agree on the sign, and span 0.25 eV, or 18% of r²SCAN+rVV10's value. RPBE, without dispersion, has the same sign as r²SCAN+rVV10.", "zero_point_term_to_add_eV": {"r²SCAN+rVV10": 0.07}}, {"quantity": "reaction energy", "definition": "The energy of the products apart less that of the reactants apart. It's negative where the step releases energy. The surface after was relaxed from this path's end, and may not be in its lowest form.", "eV": {"r²SCAN+rVV10": -1.18, "HSE06-D3(BJ)": -1.13, "rev-vdW-DF2": -1.11, "RPBE": -0.6}, "agreement": "The slab's 3 methods with dispersion agree on the sign, and span 0.07 eV, or 6% of r²SCAN+rVV10's value. RPBE, without dispersion, has the same sign as r²SCAN+rVV10.", "zero_point_term_to_add_eV": {"r²SCAN+rVV10": 0.05}}, {"quantity": "reaction energy to the lowest product found", "definition": "The same equation's energy, to the lowest product of a separate search over sites and conformers, which a learned potential proposed and DFT relaxed. No path to that product was calculated. This case's series take this value. Its route or site, before it relaxed: at an OH on La, relaxed from the form that InMe₃'s search found, with the protons on and beside the graft free to move. In it O98 is bonded to Si74 and La112; H102 is bonded to O113; O105 is bonded to Si81, Ga117 and La112; H109 is bonded to O115; O113 is bonded to H102, Ga117 and La112; O115 is bonded to H116, H109 and La112; H116 is bonded to O115; Ga117 is bonded to C122, C126, O113 and O105.", "eV": {"r²SCAN+rVV10": -2.87, "HSE06-D3(BJ)": -2.72, "rev-vdW-DF2": -2.63, "RPBE": -1.88}, "agreement": "The slab's 3 methods with dispersion agree on the sign, and span 0.24 eV, or 8% of r²SCAN+rVV10's value. RPBE, without dispersion, has the same sign as r²SCAN+rVV10."}, {"quantity": "reaction energy before anything leaves", "definition": "The energy of the path's end less that of the reactants apart.", "eV": {"r²SCAN+rVV10": -1.3, "HSE06-D3(BJ)": -1.24, "rev-vdW-DF2": -1.19, "RPBE": -0.55}, "agreement": "The slab's 3 methods with dispersion agree on the sign, and span 0.11 eV, or 8% of r²SCAN+rVV10's value. RPBE, without dispersion, has the same sign as r²SCAN+rVV10.", "zero_point_term_to_add_eV": {"r²SCAN+rVV10": 0.07}}, {"quantity": "desorption energy of what leaves", "definition": "The energy of the products apart less that of the path's end. It includes the surface's relaxation afterwards, and no barrier to it was searched for.", "eV": {"r²SCAN+rVV10": 0.11, "HSE06-D3(BJ)": 0.11, "rev-vdW-DF2": 0.08, "RPBE": -0.04}, "agreement": "The slab's 3 methods with dispersion agree on the sign, and span 0.03 eV, or 27% of r²SCAN+rVV10's value. RPBE, without dispersion, has the opposite sign to r²SCAN+rVV10.", "zero_point_term_to_add_eV": {"r²SCAN+rVV10": -0.02}}], "rate_constants": {"about": "log₁₀ of rates in s⁻¹ over one saddle at one site, by harmonic transition-state theory. Each takes its method's energies, and r²SCAN+rVV10's quantum vibrations of the atoms that the zero-point terms cover, with those under 50 cm⁻¹ raised to that. The spread is that of the methods with dispersion. It isn't the whole error, since tunnelling, other paths, anharmonic motion and the other atoms' entropy are left out. None is given where a barrier is too low for the theory, or from a molecule that the method binds by under 3kT. They haven't been checked against measurements, and aren't rates of growth or etching.", "tables": [{"of": "From the gas over the saddle. It's for a free site and an ideal gas at 1 Torr, and holds while adsorbed molecules mostly desorb again. None is given where they would mostly fill the site.", "rates": [{"celsius": 200, "log10_per_second": {"r²SCAN+rVV10": null, "HSE06-D3(BJ)": null, "rev-vdW-DF2": -1.0, "RPBE": -8.3}}, {"celsius": 300, "log10_per_second": {"r²SCAN+rVV10": 0.5, "HSE06-D3(BJ)": -0.2, "rev-vdW-DF2": -0.7, "RPBE": -6.8}, "spread_in_decades": 1.2}, {"celsius": 400, "log10_per_second": {"r²SCAN+rVV10": 0.5, "HSE06-D3(BJ)": -0.1, "rev-vdW-DF2": -0.6, "RPBE": -5.7}, "spread_in_decades": 1.1}]}, {"of": "From the adsorbed complex over the saddle. The molecule can desorb instead, so this doesn't rank gases by how readily they react.", "rates": [{"celsius": 100, "log10_per_second": {"r²SCAN+rVV10": -4.5, "HSE06-D3(BJ)": -4.3, "rev-vdW-DF2": -3.0, "RPBE": -0.2}, "spread_in_decades": 1.5}, {"celsius": 200, "log10_per_second": {"r²SCAN+rVV10": -0.8, "HSE06-D3(BJ)": -0.6, "rev-vdW-DF2": 0.3, "RPBE": 2.5}, "spread_in_decades": 1.1}, {"celsius": 300, "log10_per_second": {"r²SCAN+rVV10": 1.6, "HSE06-D3(BJ)": 1.7, "rev-vdW-DF2": 2.5, "RPBE": 4.3}, "spread_in_decades": 0.9}, {"celsius": 400, "log10_per_second": {"r²SCAN+rVV10": 3.2, "HSE06-D3(BJ)": 3.4, "rev-vdW-DF2": 4.1, "RPBE": 5.6}, "spread_in_decades": 0.9}]}]}, "notes": ["In the search for the lowest product the protons around the graft could move. So its bridging O usually keeps an H, with a neighbouring group having lost one instead, and the graft can gain a further bond to the surface. The equation shows neither.", "HSE06-D3(BJ)'s exact exchange is on VASP's coarser grid (PRECFOCK = Fast). "], "states": {"about": "All of these are r²SCAN+rVV10's, unless a key names another method. An atom's number is its place in the cell, and a bonded neighbour is any atom within about 1.3 times the sum of the covalent radii, which at a saddle can be a mere contact. Energies count from the surface before the step, with any arriving gas far away. An imaginary wavenumber is from DFT's curvature along a direction that the optimiser's model gave, so its size is roughly a lower limit. Stiff vibrations are the harmonic ones above 1300 cm⁻¹, of the atoms around the reacting bonds alone. A slab's gap and edges are those of the whole thin slab at its k-points, surface states and underside included, so they aren't the material's own. Where a molecule has no bound empty level, its LUMO is a state of its box. The dipole is the whole cell's, and is positive where its positive end is on top. Bader's charges are from VASP's smooth valence density, in basins that critic2 found, and in tests lay up to 0.23 e from those of our DFT code (about 6% of Si's, and 10% of H's). ", "in_order": [{"state": "the surface before the step", "is": "a minimum", "lengths_Å": {"O115–H116": 0.96}, "stiff_vibrations_per_cm": [2875, 3189, 3855], "bonded_neighbours_Å": {"O115": "H116 0.96, La112 2.24", "H116": "O115 0.96"}, "bader_charges_e": {"O115": -1.36, "H116": 0.64}, "gap_eV": {"r²SCAN+rVV10": 5.7, "HSE06-D3(BJ)": 6.73}, "band_edges_from_the_vacuum_eV": {"r²SCAN+rVV10": {"highest_filled": -7.07, "lowest_empty": -1.37}, "HSE06-D3(BJ)": {"highest_filled": -7.96, "lowest_empty": -1.23}}, "dipole_e_Å": 0.16}, {"state": "the arriving gas", "is": "a molecule of GaC₃H₉", "lengths_Å": {"Ga117–C118": 1.96}, "bonded_neighbours_Å": {"Ga117": "C118 1.96, C126 1.96, C122 1.96", "C118": "H121 1.09, H119 1.09, H120 1.10, Ga117 1.96"}, "bader_charges_e": {"Ga117": 1.25, "C118": -0.35}, "homo_lumo_gap_eV": {"r²SCAN+rVV10": 5.4, "HSE06-D3(BJ)": 6.14}}, {"state": "the adsorbed complex", "is": "a minimum off the path, the lowest that was found with the gas whole, which may lie at another site", "energy_eV": -1.41, "lengths_Å": {"Ga117–C118": 2.05, "Ga117–O115": 2.0, "C118–La112": 2.84}, "bonded_neighbours_Å": {"La112": "O113 2.24, O106 2.28, O115 2.32, O98 2.68, O105 2.73, O78 2.89, H102 2.66, C118 2.84", "O115": "H116 0.96, Ga117 2.00, La112 2.32", "Ga117": "C126 1.97, C122 2.00, C118 2.05, O115 2.00", "C118": "H120 1.10, H119 1.10, H121 1.10, Ga117 2.05, La112 2.84"}, "bader_charges_e": {"La112": 2.24, "O115": -1.35, "Ga117": 1.38, "C118": -0.45, "sum over the atoms from the gas": -0.04}, "gap_eV": {"r²SCAN+rVV10": 4.34, "HSE06-D3(BJ)": 5.14}, "dipole_e_Å": -0.04, "other_bonds_since_the_reactants": "La112–C118 formed, and H109–La112 parted"}, {"state": "the path's start", "is": "a minimum", "energy_eV": -1.24, "lengths_Å": {"H116–C118": 2.95, "Ga117–O115": 2.03, "O115–H116": 0.96, "Ga117–C118": 1.97}, "other_bonds_since_the_reactants": "H109–La112 parted"}, {"state": "the saddle", "is": "a saddle", "energy_eV": -0.02, "lengths_Å": {"H116–C118": 1.42, "Ga117–O115": 1.94, "O115–H116": 1.26, "Ga117–C118": 2.22}, "angles_deg": {"O115–H116–C118": 162, "Ga117–C118–H116": 54, "H116–O115–Ga117": 65, "C118–Ga117–O115": 78}, "imaginary_wavenumber_per_cm": 1356, "bonded_neighbours_Å": {"O115": "H116 1.26, Ga117 1.94, La112 2.20", "H116": "O115 1.26, Ga117 1.81", "Ga117": "H116 1.81, O115 1.94, C126 1.96, C122 1.97, C118 2.22", "C118": "H119 1.09, H121 1.09, H120 1.10, Ga117 2.22"}, "bader_charges_e": {"O115": -1.3, "H116": 0.43, "Ga117": 1.43, "C118": -0.34}, "gap_eV": {"r²SCAN+rVV10": 4.61, "HSE06-D3(BJ)": 5.37}, "dipole_e_Å": 0.22, "other_bonds_since_the_reactants": "H109–La112 parted"}, {"state": "the path's end", "is": "a minimum", "energy_eV": -1.3, "lengths_Å": {"H116–C118": 1.09, "Ga117–O115": 1.79, "O115–H116": 2.78, "Ga117–C118": 3.23}, "bonded_neighbours_Å": {"O115": "Ga117 1.79, La112 2.15", "H116": "C118 1.09", "Ga117": "O115 1.79, C126 1.96, C122 1.97", "C118": "H119 1.09, H121 1.09, H120 1.09, H116 1.09"}, "bader_charges_e": {"O115": -1.29, "H116": 0.0, "Ga117": 1.44, "C118": -0.01}, "gap_eV": {"r²SCAN+rVV10": 4.8, "HSE06-D3(BJ)": 5.61}, "dipole_e_Å": 0.32, "other_bonds_since_the_reactants": "H109–La112 parted"}, {"state": "the surface after the step", "is": "a minimum", "lengths_Å": {"Ga117–O115": 1.78}, "bonded_neighbours_Å": {"O115": "Ga117 1.78, La112 2.16", "Ga117": "O115 1.78, C126 1.96, C122 1.97"}, "bader_charges_e": {"O115": -1.29, "Ga117": 1.43}, "gap_eV": {"r²SCAN+rVV10": 4.81, "HSE06-D3(BJ)": 5.65}, "band_edges_from_the_vacuum_eV": {"r²SCAN+rVV10": {"highest_filled": -6.11, "lowest_empty": -1.29}, "HSE06-D3(BJ)": {"highest_filled": -6.78, "lowest_empty": -1.13}}, "dipole_e_Å": 0.25, "other_bonds_since_the_reactants": "H109–La112 parted"}, {"state": "the leaving gas", "is": "a molecule of CH₄", "lengths_Å": {"H116–C118": 1.09}, "bonded_neighbours_Å": {"H116": "C118 1.09", "C118": "H119 1.09, H120 1.09, H116 1.09, H121 1.09"}, "bader_charges_e": {"H116": 0.0, "C118": 0.0}, "homo_lumo_gap_eV": {"r²SCAN+rVV10": 9.68, "HSE06-D3(BJ)": 10.15}}]}, "structures": {"about": "Positions in Å of the reacting groups and the atoms that hold them, with the vacuum along +z. The slab is periodic in its plane, so two bonded atoms may be printed a cell apart. The minima and saddles are r²SCAN+rVV10's.", "the path's start": "La112 4.59 0.35 15.21; O115 5.82 0.73 17.14; H116 5.61 0.54 18.06; Ga117 7.77 1.27 17.04; C118 8.06 2.00 18.84; H119 7.38 2.84 19.05; H120 9.08 2.37 18.96; H121 7.90 1.24 19.62; C122 8.75 -0.42 16.59; H123 9.58 -0.56 17.29; H124 9.21 -0.42 15.60; H125 8.13 -1.32 16.71; C126 7.68 2.60 15.54; H127 7.17 2.30 14.61; H128 7.22 3.53 15.89; H129 8.73 2.79 15.27", "the saddle": "La112 4.64 0.40 15.21; O115 6.33 1.10 16.44; H116 6.77 1.20 17.61; Ga117 8.26 1.09 16.59; C118 7.65 1.27 18.72; H119 7.29 2.21 19.15; H120 8.73 1.25 18.90; H121 7.24 0.43 19.29; C122 9.08 -0.68 16.32; H123 9.95 -0.79 16.97; H124 9.45 -0.81 15.29; H125 8.40 -1.51 16.57; C126 9.05 2.80 16.02; H127 9.41 2.69 14.99; H128 8.27 3.57 16.08; H129 9.89 3.10 16.64", "the path's end": "La112 4.74 0.47 15.19; O115 6.55 1.27 16.04; H116 7.56 1.18 18.62; Ga117 8.34 1.22 16.05; C118 8.43 1.16 19.28; H119 8.53 2.12 19.78; H120 9.34 0.96 18.71; H121 8.30 0.37 20.02; C122 9.23 -0.54 16.02; H123 10.14 -0.52 16.61; H124 9.53 -0.80 14.99; H125 8.60 -1.34 16.42; C126 9.29 2.93 16.07; H127 9.95 3.00 15.20; H128 8.56 3.74 16.10; H129 9.93 3.01 16.96"}, "notes_on_the_results": {"doubts": ["The prepared hydroxide is metastable. "]}, "run_times": ["search for the lowest product with the learned potential PET-MAD and D3(BJ), 4 runs (127 to 143 atoms): 445 to 873 s each on 16 vCPUs (AMD EPYC).", "first guesses at the step's saddles with the learned potential PET-MAD and D3(BJ), 4 runs (127 to 143 atoms): 264 to 854 s each on 16 vCPUs (AMD EPYC, Intel Xeon).", "relaxations with a learned potential, and not DFT, 5 runs (116 to 132 atoms): 19 to 58 s each on one shared H100.", "checks of the proposed structures with the learned potential PET-MAD and D3(BJ), 5 runs (127 to 143 atoms): 57 to 695 s each on 8 vCPUs (AMD EPYC, Intel Xeon).", "r²SCAN+rVV10 relaxation in VASP, with the learned potential PET-MAD choosing the steps (112 atoms): 765 s on 16 vCPUs (AMD EPYC).", "r²SCAN+rVV10 single point in VASP, after a rough start in RPBE, 32 runs (112 to 132 atoms): 249 to 903 s each on 32 vCPUs (AMD EPYC, Intel Xeon).", "r²SCAN+rVV10 relaxation of a molecule in VASP, with the learned potential PET-MAD choosing the steps, 5 runs (3 to 31 atoms): 92 to 3,383 s each on 8 vCPUs (AMD EPYC, Intel Xeon).", "r²SCAN+rVV10 single point of a molecule in VASP, after a rough start in RPBE, 5 runs (3 to 31 atoms): 86 to 717 s each on 8 vCPUs (AMD EPYC, Intel Xeon).", "r²SCAN+rVV10 relaxation in VASP, with the learned potential PET-MAD choosing the steps, 28 runs (116 to 132 atoms): 411 to 3,713 s each on 32 vCPUs (AMD EPYC, Intel Xeon).", "search for the step's paths with the learned potential PET-MAD and D3(BJ) (129 atoms): 4,618 s on 16 vCPUs (AMD EPYC).", "searches for saddles and their ends with a learned potential, and not DFT, 3 runs (129 atoms): 42 to 108 s each on one shared H100.", "turning groups about their bonds, with no energies: 4 s on 4 vCPUs (AMD EPYC).", "r²SCAN+rVV10 search for saddles and their ends in VASP, with the learned potential PET-MAD choosing the steps (129 atoms): 17,692 s on 32 vCPUs (Intel Xeon).", "relaxations with the learned potential PET-MAD and D3(BJ) (124 atoms): 255 s on 16 vCPUs (AMD EPYC).", "rev-vdW-DF2 single point in VASP, after a rough start in RPBE, 6 runs (116 to 129 atoms): 379 to 1,375 s each on 16 vCPUs (AMD EPYC, Intel Xeon).", "RPBE single point in VASP, after a rough start in RPBE, 6 runs (116 to 129 atoms): 278 to 795 s each on 16 vCPUs (AMD EPYC, Intel Xeon).", "HSE06-D3(BJ) single point in VASP, after a rough start in RPBE, 6 runs (116 to 129 atoms): 505 to 4,216 s each on 32 vCPUs (AMD EPYC, Intel Xeon).", "rev-vdW-DF2 single point of a molecule in VASP, after a rough start in RPBE, 2 runs (5 to 13 atoms): 30 to 92 s each on 8 vCPUs (AMD EPYC).", "RPBE single point of a molecule in VASP, after a rough start in RPBE, 2 runs (5 to 13 atoms): 17 to 66 s each on 8 vCPUs (AMD EPYC, Intel Xeon).", "HSE06-D3(BJ) single point of a molecule in VASP, after a rough start in RPBE, 2 runs (5 to 13 atoms): 24 to 95 s each on 8 vCPUs (AMD EPYC, Intel Xeon).", "r²SCAN+rVV10 force constants by finite differences in VASP, 5 runs (116 to 129 atoms): 4,870 to 17,160 s each on 32 vCPUs (AMD EPYC, Intel Xeon).", "r²SCAN+rVV10 force constants by finite differences in VASP, 2 runs (5 to 13 atoms): 524 to 6,270 s each on 8 vCPUs (AMD EPYC, Intel Xeon)."]}